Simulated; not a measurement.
{"formula": "KPbInBr6", "space_group": "P-31c", "property": "refractive index and optical absorption", "method": {"name": "r²SCAN+rVV10 by independent particles, moved to HSE06's gap, without excitons, local fields, phonons or spin–orbit coupling", "program": "dft", "known_error": "In our tests on 54 crystals with direct gaps over 1.2 eV, it missed the refractive index measured below the gap by 3% on average, while Abbe numbers were about a quarter too high, and absorption near the edge was often only half the measured."}, "notes": ["If p, d or f levels of Pb form a band edge, spin–orbit coupling mixes them, which can brighten a weak or forbidden transition, though not one that parity forbids.", "The onsets share the error of HSE06's gap. In our tests on 31 oxides and halides of Zn, Cd, Ga, In, Ge, Sn or Sb, HSE06's gap was nearly always narrower than the measured one, by 0.55 eV on average.", "In our tests on five halides of Tl or Pb, HSE06's gap with the coupling was 0.4 to 1.0 eV narrower than the measured one.", "Coordinates of k are in the reciprocal axes of the conventional cell.", "The remaining notes are on the crystal's structure and ground state.", "Without spin–orbit coupling, the gap in r²SCAN+rVV10 of a halide of Tl or Pb is typically about 10% too narrow."], "caution": "Some of these results are doubtful; see the notes after them.", "structure": {"cell": {"a": 7.445, "c": 13.288}, "sites": [["K", "2b", 0, 0, 0], ["Pb", "2c", "1/3", "2/3", 0.25], ["In", "2d", "2/3", "1/3", 0.25], ["Br", "12i", 0.0341, 0.3823, 0.6305]], "relaxed_in": "r²SCAN+rVV10", "starting_structure": "a calculated one from the Alexandria database"}, "values": {"refractive_index_at_long_wavelengths": 1.92, "electronic_permittivity": 3.68, "refractive_index_at_589_nm": 1.98, "refractive_index_at_589_nm_by_polarisation": {"across c": 2.0, "along c": 1.95}, "birefringence_at_long_wavelengths": 0.047, "birefringence_at_589_nm": 0.053, "abbe_number": 20, "onset_of_direct_absorption_at_1_per_μm_eV": 3.82, "onset_above_band_gap_eV": 0.13, "onset_of_direct_absorption_at_10_per_μm_eV": 3.9, "direct_absorption_at_589_nm_per_μm": 0, "efficiency_of_an_ideal_solar_cell_0.5_μm_thick_by_direct_absorption_percent": 0.2}, "ground_state": {"method": "r²SCAN+rVV10", "program": "dft", "energy_above_hull_meV_per_atom": 32, "magnetic_order": "none"}, "notes_on_the_results": {"notes": ["Every transition is moved up by 0.60 eV, which makes the least direct gap 3.82 eV, as in HSE06. The band gap in HSE06 is 3.69 eV, and without phonons nothing is absorbed between the two.", "The transition across r²SCAN+rVV10's least direct gap, at a point near k = (0.26, −0.13, 0.04), is weak: its Kane energy 2|p|²/m is 0.36 eV, as a mean over polarisations (0.53 across c and 0.01 along c). The first transition at that point whose mean Kane energy is 1 eV or more lies 1.26 eV higher. But absorption is strong just above that gap, so the transition across the least direct gap doesn't describe the edge.", "The polarisations' onsets lie close together: their spread, from where one reaches 1 per μm to where all do, is 0.01 eV.", "Up to 11 eV, the mean ε₂, smoothed by 0.1 eV, has 5 peaks, of which the lowest in energy and the most prominent are 0.67 at 4.4 eV, 6.6 at 5.7 eV, 8.2 at 6.5 eV and 4.4 at 8.3 eV.", "Spin–orbit coupling, which is left out, narrows the least direct gap by 0.07 eV, and may move the onsets by as much."]}, "run_times": {"this_property": ["HSE06 single point with band energies (18 atoms, 12 k-points, bands at 4 k-points): 37 s on 16 vCPUs (Intel Xeon).", "r²SCAN+rVV10 single point with independent-particle optics (18 atoms, 48 k-points, 187 bands, k·p interpolation between the k-points): 1.8 min on 4 vCPUs (Intel Xeon).", "r²SCAN+rVV10 single point with independent-particle optics (18 atoms, 48 k-points, 1 k-point for the optics, 44 empty bands): 50 s on 4 vCPUs (Intel Xeon).", "Together these used 20 vCPU-minutes."]}}